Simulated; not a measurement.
{"formula": "PtCuAu2", "space_group": "P4mm", "property": "Bader charges", "method": {"name": "r²SCAN, with Bader's analysis of the density", "program": "our DFT code", "known_error": "In our tests on over 100 crystals, our DFT code's and VASP's mean charges of an element differed by 0.01 e in the median, and by about 0.3 e at most, in perchlorates, where our DFT code's match a calculation with all the electrons."}, "notes": ["Sites are numbered by element in the order of the structure's list, and are given only where an element's atoms differ by 0.05 e or more.", "A Bader charge is not an oxidation state: in a salt it's usually smaller, and in an alloy it also counts how the atoms share the space.", "Our own script averages the atoms' charges, and gives any maximum of the density on a bond between two like atoms of a non-metal or metalloid to those atoms.", "Electrons between the atoms, as in an electride, count as an atom's unless the density has a maximum there.", "The values leave out spin–orbit coupling."], "values": {"mean_charges_e": {"Pt": -0.27, "Cu": 0.4, "Au": -0.07}, "charges_of_unlike_sites_e": {"Au1": -0.15, "Au2": 0.01}, "mean_basin_volumes_Å3": {"Pt": 17.0, "Cu": 10.3, "Au": 17.2}}, "structure": {"cell": {"a": 2.856, "c": 7.566}, "sites": [["Pt", "1a", 0, 0, 0], ["Cu", "1b", 0.5, 0.5, 0.2164], ["Au", "1a", 0, 0, 0.4488], ["Au", "1b", 0.5, 0.5, 0.7312]], "relaxed_in": "r²SCAN", "starting_structure": "a calculated one from the Alexandria database"}, "ground_state": {"method": "r²SCAN", "program": "our DFT code", "energy_above_hull_meV_per_atom": 33, "magnetic_order": "none"}, "run_times": {"this_property": ["Our DFT code, r²SCAN single point with Bader charges (4 atoms, 3,468 k-points): 45 s on 4 vCPUs (AMD EPYC)."]}}